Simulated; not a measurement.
{"material": "amorphous Si₁₀Al₇Te₈₃ oxide", "nominal_atomic_percent": {"Al": 2.36, "O": 66.27, "Si": 3.37, "Te": 27.99}, "how_its_cells_were_made": "The learned potential PET-MAD-S 1.6 cooled 6 melts of about 99 atoms (starting temperature 2800 to 3100 K) at 62 to 67 K/ps, with its pressure corrected to DFT's, to 45% of their starting temperature, and then to 300 K in a few ps. VASP, in r²SCAN+rVV10 without spin, then relaxed each glass's atoms and volume at 0 K. Springs kept the hot anions from pairing. So fast a quench leaves more disorder than a real glass has, and the composition may really crystallise or unmix.", "cell": "Number 1 of 6. One cell's values scatter about the glass's.", "atoms_in_the_cell": {"Al": 2, "O": 67, "Si": 4, "Te": 28}, "structure": {"method": "A learned potential's quench, last relaxed in r²SCAN+rVV10 by our DFT code.", "cubic_cell_side_angstrom": 11.569, "positions_angstrom": {"Al": [[11.1, 0.72, 5.34], [10.83, 6.25, 4.86]], "O": [[0.75, 8.74, 9.94], [9.63, 11.35, 5.32], [6.69, 4.77, 8.0], [2.74, 6.91, 10.3], [3.49, 8.97, 2.42], [0.18, 1.09, 3.76], [5.42, 8.27, 9.95], [8.17, 3.46, 5.29], [10.27, 8.15, 1.92], [0.56, 10.97, 8.73], [0.96, 9.74, 3.18], [3.45, 6.56, 2.46], [8.72, 3.62, 10.98], [0.01, 7.8, 5.47], [10.54, 10.94, 2.14], [5.6, 2.75, 6.05], [10.35, 1.93, 8.6], [2.85, 3.68, 10.56], [2.94, 11.37, 7.71], [8.51, 1.89, 3.1], [10.72, 2.63, 1.42], [1.6, 8.23, 0.83], [2.76, 8.04, 4.82], [0.94, 5.55, 4.97], [6.59, 7.91, 5.36], [6.13, 8.75, 2.28], [9.17, 7.11, 4.57], [1.53, 5.37, 0.85], [5.5, 11.19, 3.24], [6.15, 3.45, 3.24], [5.22, 9.21, 7.28], [9.81, 5.94, 0.24], [9.4, 8.59, 9.7], [4.06, 1.25, 1.35], [8.7, 7.83, 7.26], [0.7, 11.44, 6.21], [2.86, 2.0, 6.04], [11.28, 3.53, 10.52], [7.88, 9.35, 0.32], [4.95, 5.44, 10.18], [2.61, 3.71, 3.45], [8.65, 4.41, 2.21], [4.77, 0.04, 5.74], [5.17, 10.39, 0.47], [10.08, 5.45, 6.42], [5.21, 10.91, 9.31], [10.66, 5.77, 3.08], [11.31, 6.95, 8.24], [7.19, 10.57, 5.83], [5.86, 6.22, 2.15], [9.51, 5.32, 9.11], [2.75, 10.68, 10.54], [2.63, 0.01, 3.5], [1.74, 9.15, 7.14], [0.46, 1.24, 10.63], [9.04, 10.43, 7.76], [8.18, 9.75, 3.12], [4.19, 4.21, 1.35], [6.89, 0.59, 11.09], [10.58, 2.31, 5.94], [4.46, 6.31, 7.86], [0.21, 4.31, 8.04], [4.26, 3.72, 8.1], [8.12, 1.2, 6.96], [3.21, 4.82, 5.9], [9.69, 11.16, 10.63], [7.45, 5.9, 10.66]], "Si": [[10.67, 5.49, 7.97], [1.48, 10.74, 7.38], [8.52, 11.22, 6.47], [8.91, 5.2, 10.63]], "Te": [[6.29, 6.4, 9.15], [9.17, 2.8, 7.06], [5.19, 4.62, 6.67], [3.3, 5.2, 9.18], [9.85, 3.24, 3.03], [5.54, 9.73, 5.48], [4.2, 1.0, 3.2], [4.18, 1.24, 7.09], [1.7, 7.42, 6.25], [6.89, 10.44, 1.69], [1.0, 7.11, 11.02], [4.2, 9.34, 8.99], [1.93, 7.96, 2.88], [2.36, 3.73, 0.85], [10.0, 2.17, 11.22], [0.54, 2.53, 9.08], [10.25, 8.75, 8.03], [0.92, 11.52, 2.45], [9.18, 6.42, 2.02], [6.96, 2.25, 4.44], [1.83, 3.79, 5.17], [0.89, 10.61, 10.61], [4.75, 7.77, 1.4], [10.02, 9.49, 3.28], [7.93, 6.74, 5.91], [4.66, 4.98, 3.04], [8.2, 10.23, 10.2], [5.02, 0.42, 11.01]]}}, "density": {"method": "The volume that VASP's r²SCAN+rVV10 gave after the learned potential's quench.", "known_error": "It was 4% from the measured density (root mean square) in 45 oxide glasses and dense films.", "g_per_cm3": 5.16}, "thermal_conductivity": {"method": "Calculated by the harmonic theory of Allen and Feldman, in r²SCAN+rVV10 without spin, by our plane-wave PAW DFT code. That relaxed the cell's atoms again at its volume, to 0.003 eV/Å, and found its force constants by perturbation theory, at 500 eV and Γ. They were interpolated to 4×4×4 wavevectors, with the long-ranged forces of the Born charges. A mode's diffusivity sums its couplings to the others by the heat flux, and we gave that sum's delta function a Gaussian's standard deviation of 0.98 meV, which is four spacings of the lower half of the modes. The modes have Bose–Einstein statistics, and the structure is frozen at every temperature. Anharmonicity, the long free paths of sound waves, any electrons' heat and a film's interfaces are left out.", "known_error": "It usually reads low, and it failed its check on films. For about 55 bulk oxide glasses at room temperature, it gave a median 0.8 of the measured value, and 0.65 to 1.1 for eight in ten. About a quarter of those were measured as diffusivities, which we multiplied by our own heat capacities. For 19 oxide and nitride films the median was 0.8 too, but that range was 0.5 to 1.6, and it predicted the changes between one laboratory's films no better than assuming none. In–Zn and In–Ga–Zn oxides read 0.45 to 0.75, and no oxide of Hf or Zr could be checked. Other temperatures are nearly unchecked, and the cold values can be much lower still, as Si₃N₄'s was at 100 K.", "at_300_k_w_per_m_k": 0.513, "along_x_y_and_z_at_300_k_w_per_m_k": [0.521, 0.515, 0.503], "by_temperature_w_per_m_k": {"100 K": 0.3, "150 K": 0.383, "200 K": 0.442, "250 K": 0.483, "300 K": 0.513, "400 K": 0.551, "500 K": 0.573, "600 K": 0.586}}, "dielectric_response": {"method": "Perturbation theory in r²SCAN+rVV10 by our DFT code, on a shifted 2×2×2 mesh, with the ions' part from the harmonic modes at Γ. One soft mode can dominate that part in a cell.", "known_error": "These weren't themselves checked against measurements. In 356 oxide cells both constants were a median 2% above those of a method in VASP, whose static constant erred by about 25% against measured oxides. That one was 1.6 to 1.8 times too high for five of nine films with much La or Zr, and only 0.4 to 0.6 of the four highest measured constants, those of Nb₂O₅, SrTa₂O₆, LaLuO₃ and a bismuth borate.", "electronic_dielectric_constant": 4.23, "static_dielectric_constant": 21.5, "mean_born_charges_e": {"Al": 3.1, "O": -2.15, "Si": 3.71, "Te": 4.38}}, "run_times": ["r²SCAN+rVV10 relaxation, perturbation theory with a field and Allen–Feldman sums in our DFT code (101 atoms): 754 s on 16 vCPUs (Intel Xeon)."]}